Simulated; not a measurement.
{"formula": "Ba2PdPt2", "space_group": "Immm", "property": "Bader charges", "method": {"name": "r²SCAN, with Bader's analysis of the density", "program": "our DFT code", "known_error": "In our tests on over 100 crystals, our DFT code's and VASP's mean charges of an element differed by 0.01 e in the median, and by about 0.3 e at most, in perchlorates, where our DFT code's match a calculation with all the electrons."}, "notes": ["A Bader charge is not an oxidation state: in a salt it's usually smaller, and in an alloy it also counts how the atoms share the space.", "Our own script averages the atoms' charges, and gives any maximum of the density on a bond between two like atoms of a non-metal or metalloid to those atoms.", "Electrons between the atoms, as in an electride, count as an atom's unless the density has a maximum there.", "The values leave out spin–orbit coupling."], "structure": {"cell": {"a": 4.767, "b": 5.554, "c": 9.525}, "sites": [["Ba", "4i", 0, 0, 0.3067], ["Pd", "2b", 0, 0.5, 0.5], ["Pt", "4g", 0, 0.2535, 0]], "relaxed_in": "r²SCAN", "starting_structure": "a calculated one from the Alexandria database"}, "values": {"mean_charges_e": {"Ba": 1.23, "Pd": -0.54, "Pt": -0.96}, "mean_basin_volumes_Å3": {"Ba": 25.3, "Pd": 24.1, "Pt": 25.7}}, "ground_state": {"method": "r²SCAN", "program": "our DFT code", "energy_above_hull_meV_per_atom": 38, "magnetic_order": "none"}, "run_times": {"this_property": ["Our DFT code, r²SCAN single point with Bader charges (5 atoms, 784 k-points): 15 s on 4 vCPUs (AMD EPYC)."]}}